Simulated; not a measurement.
{"material": "amorphous Si₈₄Ba₁₆ oxide", "family": "silicate glasses and oxynitrides", "design": {"base": "Si", "second": "Ba", "second_percent": 16, "third": null, "third_percent": 0, "fourth": null, "fourth_percent": 0, "nitrogen": 0}, "nominal_atomic_percent": {"Ba": 5.63, "O": 64.79, "Si": 29.58}, "method": "The learned potential PET-MAD-S 1.6 cooled 6 melts of about 100 atoms (starting temperature 4100 to 4500 K) at 89 to 99 K/ps, with its pressure corrected to DFT's, to 45% of their starting temperature, and then to 300 K in a few ps. r²SCAN+rVV10 then relaxed each glass's atoms and volume at 0 K. Springs kept the hot anions from pairing. So fast a quench leaves more disorder than a real glass has, and the composition may really crystallise or unmix. VASP then calculated the cells in r²SCAN+rVV10 at one k-point, without spin. A cell counts as relaxed if no force is over 0.15 eV/Å. A learned potential proposes how the ions follow a strain or a field, and directions in which it slides are pinned. That can leave one cell's modulus a fifth too high. The moduli are Voigt's averages, an upper bound. Neighbours are counted within 1.32 times the cation's usual distance to its three nearest anions, and their means are over the cations. The mean bond length averages each kind of bond's median. The formation energy is from the elements' crystals and molecules, whose runs had their own cutoff and k-meshes, with no correction. The electrons' responses are plain r²SCAN's. The spectrum is of independent electrons on a finer mesh, with the empty bands raised by HSE06's shift. Tauc's line is fitted where α is 30,000 to 200,000 per cm, and no gap is given where it ends well below the cells' lowest transitions. The index is at 633 nm, from ε∞ in a finite field, with that spectrum's dispersion.", "check_against_measurements": {"summary": "Against measurements on dense films and bulk glasses of oxides and oxynitrides, this method's mean error, and its root-mean-square error in a change, were: density 1% low and 5% (45 cases); Young's modulus 18% low and 21% (29 cases); index 1% high and 3% (34 cases); dielectric constant κ 3% low and 37% (76 cases); Tauc gap 13% low and 23% (31 cases, and 1 with no value). Over amorphous materials of all sorts, they were 1% high and 2% for 50 bond lengths, and 1% high and 13% for 53 coordination numbers. No formation energy or thermal conductivity was compared.", "properties": {"density": {"bar": "met", "least_change_taken_as_resolved": "12%"}, "Young's modulus": {"bar": "missed, with an error in a change of 21% (23% among films), against a bar of 11% and 64% for predicting no change", "least_change_taken_as_resolved": "26%"}, "refractive index": {"bar": "missed, with an error in a change of 4.1% among films, against a bar of 3.5% and 19% for predicting no change", "least_change_taken_as_resolved": "7%"}, "dielectric constant κ": {"bar": "missed, with an error in a change of 37% (45% among films), against a bar of 15% and 90% for predicting no change", "least_change_taken_as_resolved": "57%"}, "Tauc gap": {"bar": "missed, with an error in a change of 23%, against a bar of 9% and 39% for predicting no change", "least_change_taken_as_resolved": "26%"}, "mean bond length": {"bar": "missed, with an error in a change of 2.7% among films, against a bar of 2% and 22% for predicting no change", "least_change_taken_as_resolved": "4%"}, "mean coordination number": {"bar": "missed, with an error in a change of 13% (15% among films), against a bar of 10% and 69% for predicting no change", "least_change_taken_as_resolved": "17%"}}}, "density_g_per_cm3": {"mean": 2.898, "standard_error": 0.038, "cells": 6}, "youngs_modulus_gpa": {"mean": 56.055, "standard_error": 3.809, "cells": 6}, "refractive_index": {"mean": 1.546, "standard_error": 0.006, "cells": 4}, "static_dielectric_constant": {"mean": 5.787, "standard_error": 0.194, "cells": 4}, "tauc_gap_ev": {"mean": 6.51, "standard_error": 0.071, "cells": 4}, "mean_coordination": {"mean": 4.509, "standard_error": 0.051, "cells": 6}, "mean_bond_length_angstrom": {"mean": 1.942, "standard_error": 0.018, "cells": 6}, "formation_energy_ev_per_atom": {"mean": -3.041, "standard_error": 0.005, "cells": 6}, "reuss_lower_bound_on_youngs_modulus_gpa": 45.661, "neighbours": {"Ba": {"O": {"number": 7.147, "median_distance_angstrom": 2.88}}, "O": {"Ba": {"number": 0.623, "median_distance_angstrom": 2.88}, "Si": {"number": 1.828, "median_distance_angstrom": 1.622}}, "Si": {"O": {"number": 4.006, "median_distance_angstrom": 1.622}}}, "spectrum": {"note": "Near and below the gap it includes the defect states that so fast a quench leaves.", "photon_energy_ev": [5.5, 6.0, 6.5, 7.0, 7.5, 8.0, 8.5, 9.0, 9.5], "epsilon_2": [0.001, 0.012, 0.048, 0.108, 0.188, 0.366, 0.66, 0.895, 1.198]}, "notes_on_the_results": {"remarks": ["HSE06's highest filled and lowest empty levels at Γ, which may be a defect's, lie 5.48, 5.72, 5.40, 5.25 eV apart in the cells. It puts the six levels on each side of the gap 1.06 eV further apart, on average, than r²SCAN does.", "Tauc's line is fitted to the cells' mean r²SCAN spectrum of independent electrons, raised by that much, where α is 30,000 to 200,000 cm⁻¹. α first reaches 10,000 cm⁻¹ at 6.55 eV and 100,000 cm⁻¹ at 8.20 eV.", "The cells' own indices are 1.533, 1.540, 1.557, 1.554, and those cells' mean density is 2.934 g/cm³."]}, "run_times": ["melt and quench on the learned potential PET-MAD-S 1.6 (with VASP's single points, to correct its pressure), 6 runs (99 to 102 atoms): 5,795 to 7,757 s each on 4 vCPUs (AMD EPYC).", "r²SCAN+rVV10 relaxation in VASP, 6 runs (99 to 102 atoms): 391 to 1,772 s each on 16 vCPUs (AMD EPYC).", "r²SCAN response to a field in VASP, 4 runs (99 to 102 atoms): 1,266 to 2,093 s each on 16 vCPUs (AMD EPYC, Intel Xeon).", "r²SCAN+rVV10 force constants in VASP, 4 runs (99 to 102 atoms): 465 to 1,018 s each on 16 vCPUs (AMD EPYC, Intel Xeon).", "r²SCAN+rVV10 elastic constants in VASP, 6 runs (99 to 102 atoms): 881 to 1,642 s each on 16 vCPUs (AMD EPYC).", "HSE06 levels in VASP, 4 runs (99 to 102 atoms): 195 to 243 s each on 16 vCPUs (AMD EPYC, Intel Xeon).", "r²SCAN optical spectrum in VASP, 4 runs (99 to 102 atoms): 498 to 1,015 s each on 16 vCPUs (AMD EPYC, Intel Xeon).", "r²SCAN response to a field in VASP (again, by damped steps, as the Born charges had missed their sum rule) (99 atoms): 2,363 s on 16 vCPUs (AMD EPYC)."]}